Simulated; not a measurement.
{"formula": "Ba3Ir2H12", "space_group": "P-3m1", "property": "large polarons", "method": {"name": "r²SCAN, by Fröhlich's model and Feynman's solution of it, from the band masses, the Born charges and the vibrations at Γ", "program": "dft", "known_error": "In our tests on six simple semiconductors and halides, the electrons' coupling lay within 20% of the value that follows from measurements in five (listed by Devreese, arXiv:cond-mat/0004497) and was half of it in CuCl (whose measured phonon we took from memory), and holes, edges of d or f bands and compounds of Pb, Bi or Po weren't tested."}, "notes": ["Spin–orbit coupling is left out. Where an edge is made of the levels of Ir, other than s levels, it can change that carrier's mass severalfold, and the other values change with the mass.", "Masses are in electron masses, at the polar phonons' energy from each band edge, and α is the Fröhlich coupling. The model leaves out short-range forces, which can trap a carrier whatever its α.", "Here k is in the reciprocal vectors of the cell that is given.", "The remaining notes are on the crystal's structure and ground state.", "The gap in r²SCAN is typically 20 to 30% too narrow, by our tests.", "With spin–orbit coupling a gap in r²SCAN is usually too narrow, so it needn't be nearer the real one than the gap without."], "structure": {"cell": {"a": 5.48, "c": 8.887}, "sites": [["Ba", "1a", 0, 0, 0], ["Ba", "2d", "1/3", "2/3", 0.3592], ["Ir", "2d", "1/3", "2/3", 0.7596], ["H", "6i", 0.1867, 0.8133, 0.6528], ["H", "6i", 0.4733, 0.5267, 0.8716]], "relaxed_in": "r²SCAN", "starting_structure": "a calculated one from the Materials Project"}, "values": {"electron_frohlich_coupling": null, "electron_polaron_binding_meV": null, "electron_polaron_mass_m_e": null, "hole_frohlich_coupling": null, "hole_polaron_binding_meV": null, "hole_polaron_mass_m_e": null, "mean_longitudinal_polar_phonon_meV": 24}, "ground_state": {"method": "r²SCAN", "program": "dft", "energy_above_hull_meV_per_atom": 0, "magnetic_order": "none"}, "notes_on_the_results": {"notes": ["ε∞ is 3.91 and ε₀ is 13.0, and 1/ε∞ − 1/ε₀, as a mean over directions, is 0.179. The longitudinal polar modes that screen most lie between 9 and 212 meV. One mean stands for them only roughly.", "Electrons, at K: the conductivity mass is 0.97, and α uses ⟨√m⟩² = 0.97. Summed over the polar modes, α is 4.70, and with a mean phonon of 24 meV the length √(ħ/2mω) is 12.9 Å. The polaron is bound by 119 meV, and its mass is 3.3. None of these numbers for the electrons counts as a value, since in r²SCAN another valley at M, or a flat stretch of the band, lies within 0.05 eV of their edge, and the model leaves that out.", "Holes, at a point near k = (0.14, 0.06, 0): the conductivity mass is 14, and α uses ⟨√m⟩² = 16. Summed over the polar modes, α is 19.15, and with a mean phonon of 24 meV the length √(ħ/2mω) is 3.1 Å. The polaron is bound by 989 meV, and its mass is 49000. With the band's anisotropy, the coupling is taken to add to the polaron's mass as α = 21.20 would in a round band. The polaron's binding and mass are unsure, since so strongly coupled a carrier may well trap itself and hop, which a large polaron's model doesn't describe. None of these numbers for the holes counts as a value, since in r²SCAN another valley at H, or a flat stretch of the band, lies within 0.05 eV of their edge, and the model leaves that out."]}, "run_times": {"this_property": ["r²SCAN DFPT Γ-point phonons, permittivity and Born charges with their ground state (17 atoms, 75 k-points, further k-points of its own for the field's response): 15 s on 16 vCPUs (AMD EPYC).", "r²SCAN single point with band energies, 2 runs (17 atoms, 75 k-points): 8 s (bands at 393 k-points) and 12 s (bands at 70 k-points) on 16 vCPUs.", "r²SCAN single point with band energies, 7 runs (17 atoms, 75 k-points): from 11 s to 15 s (both of those: bands at 6 k-points) on 4 vCPUs (Intel Xeon), summing to 84 s.", "Together these used 15 vCPU-minutes."]}}